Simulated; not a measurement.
{"formula": "AgIn2PSe2", "space_group": "I-4m2", "property": "infrared spectrum", "method": {"name": "r²SCAN+rVV10, from the harmonic vibrations at Γ and the Born charges, with the response to a field in r²SCAN", "program": "dft", "known_error": "In our tests of r²SCAN on 200 measured infrared and Raman lines of 41 crystals, half of the frequencies were within 1.6% and nine in ten within 7%, soft ones worst, but no intensity was compared with a measurement."}, "notes": ["By symmetry, the optical modes are 2A1, seen in Raman spectra alone; and 3B2 + 5E, seen in both Raman and infrared spectra.", "The lines are at their harmonic, transverse frequencies. Stability away from Γ wasn't calculated. Intensities are areas, averaged over directions and for a mole of the formula as it's written. A relative one has the largest as 100, and is null where symmetry forbids the line. Brackets give the direction of the field that is absorbed. Only the main shares of the kinetic energy are given. A line with no motion named may still stretch bonds.", "The remaining notes are on the crystal's structure and ground state.", "r²SCAN+rVV10 puts Cu's and Ag's filled d levels too high, so such a compound's gap is typically 0.6 to 1.1 eV too narrow, and can close."], "values": {"infrared_active_lines": 8, "strongest_line_cm-1": 313, "its_intensity_km_per_mol": 498, "total_intensity_km_per_mol": 1325, "highest_polar_longitudinal_frequency_cm-1": 329, "lines": [{"frequency_cm-1": 27, "symmetry": "E (⊥ c)", "relative_intensity": 0, "raman_active": true, "kinetic_energy": "Ag 50%, In 24%, Se 23%"}, {"frequency_cm-1": 56, "symmetry": "E (⊥ c)", "relative_intensity": 0, "raman_active": true, "kinetic_energy": "In 78%"}, {"frequency_cm-1": 109, "symmetry": "B2 (∥ c)", "relative_intensity": 2, "raman_active": true, "kinetic_energy": "Ag 76%, In 18%"}, {"frequency_cm-1": 119, "symmetry": "A1", "relative_intensity": null, "raman_active": true, "kinetic_energy": "In 52%, Se 48%"}, {"frequency_cm-1": 145, "symmetry": "E (⊥ c)", "relative_intensity": 26, "raman_active": true, "kinetic_energy": "Se 69%, Ag 30%"}, {"frequency_cm-1": 190, "symmetry": "B2 (∥ c)", "relative_intensity": 28, "raman_active": true, "kinetic_energy": "Se 68%, In 26%", "motion": "stretches In–Se"}, {"frequency_cm-1": 196, "symmetry": "E (⊥ c)", "relative_intensity": 69, "raman_active": true, "kinetic_energy": "Se 63%, In 36%", "motion": "stretches In–Se"}, {"frequency_cm-1": 220, "symmetry": "A1", "relative_intensity": null, "raman_active": true, "kinetic_energy": "Se 52%, In 48%", "motion": "stretches In–Se"}, {"frequency_cm-1": 313, "symmetry": "E (⊥ c)", "relative_intensity": 100, "raman_active": true, "kinetic_energy": "P 84%, In 16%", "motion": "stretches In–P"}, {"frequency_cm-1": 317, "symmetry": "B2 (∥ c)", "relative_intensity": 40, "raman_active": true, "kinetic_energy": "P 88%", "motion": "stretches In–P"}]}, "structure": {"cell": {"a": 4.181, "c": 18.456}, "sites": [["Ag", "2a", 0, 0, 0], ["In", "4e", 0, 0, 0.329], ["P", "2c", 0, 0.5, 0.25], ["Se", "4f", 0, 0.5, 0.5865]], "relaxed_in": "r²SCAN+rVV10", "starting_structure": "a calculated one, made by putting other elements into a structure from the Materials Project or the Crystallography Open Database and relaxing it with the learned potential PET-OMat"}, "ground_state": {"method": "r²SCAN+rVV10", "program": "dft", "energy_above_hull_meV_per_atom": 16, "magnetic_order": "none"}, "notes_on_the_results": {"notes": ["The Born charges, as means over directions and each element's atoms, are 1.35 for Ag, 2.64 for In, −2.45 for P and −2.09 for Se."]}, "run_times": {"this_property": ["r²SCAN+rVV10 finite-difference Γ-point phonons with their ground state (6 atoms, 243 k-points): 92 s on 16 vCPUs (AMD EPYC).", "r²SCAN DFPT permittivity and Born charges with their ground state (6 atoms, 243 k-points, 1,176-point k-mesh for the field's response in a reduced basis): 90 s on 16 vCPUs (AMD EPYC).", "Together these used 49 vCPU-minutes."]}}